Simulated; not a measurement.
{"formula": "Ba2ThS6", "space_group": "P4_2/nmc", "property": "dielectric response", "method": {"name": "r²SCAN perturbation theory for the field, and r²SCAN+rVV10 finite displacements for the vibrations, at 0 K", "program": "dft", "known_error": "In our tests against measurements, in r²SCAN, electronic permittivities of main-group and closed-shell compounds were typically 4% too high (65 crystals), and static ones under 20 were 4% off (85, mostly measured at room temperature)."}, "notes": ["The indices and the reflectance, at normal incidence, hold well below the gap and above the vibrations, and the polarisability is by Clausius and Mossotti's relation. A single permittivity is a mean over directions, and the single index and the reflectance follow from the mean electronic permittivity. The principal indices are listed lowest first, and the birefringence is their spread.", "Tensors have x along a and y in the plane of a and b, and a Born tensor is that of the atom at its site's listed position, with a row for each direction of the field. An element's sites are numbered in the structure's order.", "The listed frequencies are harmonic, at Γ and transverse, with each degenerate set given once. Stability away from Γ wasn't calculated.", "The values leave out spin–orbit coupling.", "The remaining notes are on the crystal's structure and ground state.", "The gap in r²SCAN+rVV10 is typically 20 to 30% too narrow, by our tests."], "structure": {"origin_choice": 2, "cell": {"a": 5.499, "c": 16.002}, "sites": [["Ba", "4c", 0.75, 0.25, 0.1132], ["Th", "2a", 0.75, 0.25, 0.75], ["S", "4d", 0.25, 0.25, 0.2233], ["S", "8g", 0.25, 0.5599, 0.4185]], "relaxed_in": "r²SCAN+rVV10", "starting_structure": "a measured one from the Crystallography Open Database"}, "values": {"static_permittivity": 13.0, "electronic_permittivity": 5.4, "ionic_permittivity": 7.57, "refractive_index": 2.32, "principal_refractive_indices": [2.239, 2.366, 2.366], "birefringence": 0.127, "reflectance_below_the_gap": 0.159, "electronic_polarisability_Å3_per_formula_unit": 34.4, "static_permittivity_tensor": [[13.3, 0, 0], [0, 13.3, 0], [0, 0, 12.3]], "electronic_permittivity_tensor": [[5.6, 0, 0], [0, 5.6, 0], [0, 0, 5.01]], "born_charges_e": [{"site": "Ba", "mean": 2.76, "tensor": [[2.85, 0, 0], [0, 2.66, 0], [0, 0, 2.77]]}, {"site": "Th", "mean": 5.24, "tensor": [[5.53, 0, 0], [0, 5.53, 0], [0, 0, 4.66]]}, {"site": "S1", "mean": -2.62, "tensor": [[-1.96, 0, 0], [0, -4.52, 0], [0, 0, -1.37]]}, {"site": "S2", "mean": -1.38, "tensor": [[-1.17, 0, 0], [0, -1.11, 0.21], [0, 0.5, -1.86]]}], "infrared_active_frequencies_cm-1": [47, 79, 89, 108, 137, 151, 172, 174, 194, 292, 498], "permittivity_that_each_adds": [0.08, 0.0, 1.13, 0.65, 2.51, 0.8, 0.83, 0.15, 0.47, 0.94, 0.01], "other_optical_frequencies_cm-1": [24, 58, 66, 77, 84, 86, 90, 100, 136, 160, 160, 166, 173, 173, 185, 192, 192, 199, 223, 231, 238, 292, 499, 500, 500], "highest_polar_longitudinal_frequency_cm-1": 500}, "ground_state": {"method": "r²SCAN+rVV10", "program": "dft", "energy_above_hull_meV_per_atom": 0, "magnetic_order": "none"}, "notes_on_the_results": {"notes": ["Of the 7.57 that the ions add to the mean permittivity, 2.51 comes from the vibration at 137 cm⁻¹ (kinetic energy 83% S), 1.13 from that at 89 cm⁻¹ (60% Ba, 26% Th and 14% S) and 0.94 from that at 292 cm⁻¹ (95% S). The polar vibrations' mean frequency, weighted by what each adds and taken over inverse squares, is 133 cm⁻¹. That leaves out those under 89 cm⁻¹, which together add only 0.08.", "The lowest optical vibration's kinetic energy is 41% Th, 30% Ba and 29% S, and the highest one's 100% S.", "The structure's symmetry forbids piezoelectricity."]}, "run_times": {"this_property": ["r²SCAN+rVV10 finite-difference Γ-point phonons with their ground state (18 atoms, 32 k-points): 66 s on 16 vCPUs (AMD EPYC).", "r²SCAN DFPT permittivity and Born charges with their ground state (18 atoms, 32 k-points, further k-points of its own for the field's response): 35 s on 16 vCPUs (AMD EPYC).", "Together these used 27 vCPU-minutes."]}}